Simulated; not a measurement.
{"material": "BiScO₃/SrZr₀.₂₅Sn₀.₇₅O₃ on SrZr₀.₂₅Sn₀.₇₅O₃(001)", "family": "junctions of perovskite oxides", "design": {"substrate": "SrZr0.25Sn0.75O3", "face": "001", "first": "BiScO3", "second": "SrZr0.25Sn0.75O3"}, "junction": "BiScO₃/SrZr₀.₂₅Sn₀.₇₅O₃ on SrZr₀.₂₅Sn₀.₇₅O₃(001)", "structure": "perovskite", "substrate": "SrZr₀.₂₅Sn₀.₇₅O₃", "face": "(001)", "method": {"program": "dft", "version": "0.2.0 for most permittivities and relaxations of superlattices", "settings": "PAW at 520 eV. Each layer is relaxed in r²SCAN as a strained bulk crystal. Its band edges are those of a dielectric-dependent hybrid, which is PBE0 with its share of exact exchange set once to the inverse of the layer's electronic permittivity in r²SCAN. r²SCAN adds the shifts from a finer k-mesh and from spin–orbit coupling. The potentials at the atoms of an r²SCAN superlattice line up the two layers, whose middles are held while the interfaces relax, and the barriers are the mean of its two interfaces'."}, "check_against_measurements": {"summary": "The barrier for holes was compared with five measured junctions (Schafranek et al., 2011; Treske et al., 2015; Baniecki et al., 2017; Kim et al., 2019; Hoffmann et al., 2026), which are too few for a verdict. Two of the five are photoemission values that their authors think 0.3 and 0.4 eV too small, and two more junctions were left out since laboratories disagree. Its mean error was 0.58 eV in a value, more than the measured values' mean size of 0.34 eV, and 0.43 eV in a change between two junctions, which beats predicting no change (0.73 eV) only through one of the five. Two barriers calculated as 1.1 eV were measured as 0.16 and 0.30 eV, and one calculated as −0.54 eV as 0.15 eV. HSE06, which hadn't been chosen beforehand, did better on the same five, with 0.37 eV in a value and 0.16 eV in a change. The barrier for electrons did worse than predicting no change, with a mean error of 1.2 eV on six junctions, whose values were derived from valence offsets and gaps, or from tunnelling fits that their authors call underestimates (Kim et al., 2017 and 2019; Cho et al., 2021). Alloys and the gaps are unchecked.", "properties": {"barrier for holes": {"bar": "missed, with too few cases, an error in a change of 0.43 eV, against a bar of 0.35 and 0.73 for predicting no change, and an error in a value of 0.58 eV, against a bar of 0.17", "least_change_taken_as_resolved": "0.75 eV"}}, "failed": {"barrier for electrons": "an error in a change of 0.83 eV, against a bar of 0.13 and 0.27 for predicting no change"}}, "warnings": "An alloy is one small ordered cell, the interfaces are undoped, and the atoms don't vibrate. Whether a layer could be grown, or would relax its strain, separate or take another structure, is untested. Each bulk layer keeps a centre of inversion, so a ferroelectric is calculated unpolarised. The superlattice's free planes can polarise. In five junctions with a titanate, barring their moves in the plane changed the r²SCAN line-up by up to 0.05 eV. Relaxed in the DFT code's r²SCAN, eleven alloys' lattice constants lay from 0.1% below to 0.8% above the interpolated ones, so an alloy's strains can be out by that much. Two B cations in equal amounts are in rock-salt order, whose gap may be far from a random alloy's. The layers share an AO plane at one interface and a BO₂ plane at the other, and the barriers are the mean of the two. Those planes leave no charge even where the cations' valences differ, so any electron gas is left out.", "definitions": "The barrier for electrons is the second layer's conduction edge less the first's, and that for holes is the first's valence edge less the second's. Of the four methods, the last is the result, and the only one that the check against measurements speaks of. The substrate only sets the lattice in the plane. Strain is positive under tension, against a lattice that in an alloy is interpolated linearly between calculated ones.", "barriers_from_the_first_layer_into_the_second_eV": {"r²SCAN": {"electrons": -0.141, "holes": 0.539}, "HSE06": {"electrons": -0.163, "holes": 0.888}, "dielectric-dependent hybrid": {"electrons": 0.081, "holes": 1.291}, "that hybrid with spin–orbit coupling": {"electrons": 0.609, "holes": 1.261}}, "calculated_alignment": "straddling (type I)", "layers": [{"material": "BiScO₃", "is_an_ordered_model_of_an_alloy": false, "strains_along_the_cell_vectors_in_the_plane_percent": [0.84, 0.84], "principal_strains_in_the_plane_percent": [0.84, 0.84], "strain_along_the_growth_percent": -0.89, "mean_bonds_A": {"Sc–O": 2.129}, "mean_B_O_B_angles_degrees": {"in the plane": 143.8, "across the plane": 141.8}, "electronic_permittivity_r2scan": 6.05, "share_of_exact_exchange": 0.165, "orbitals_of_the_edges_r2scan": {"valence": {"O 2p": 0.794, "Sc 4s": 0.006, "Sc 3d": 0.019, "Bi 6s": 0.153, "Bi 6p": 0.024}, "conduction": {"O 2s": 0.135, "O 2p": 0.123, "Sc 3s": 0.005, "Sc 4s": 0.015, "Sc 3d": 0.192, "Bi 6p": 0.528}}, "gap_eV": {"r²SCAN": 3.219, "HSE06": 3.848, "dielectric-dependent hybrid": 3.951, "that hybrid with spin–orbit coupling": 3.458}, "structure_before_relaxing_A": {"symbols": ["O", "O", "O", "O", "O", "O", "O", "O", "O", "O", "O", "O", "Sc", "Sc", "Sc", "Sc", "Bi", "Bi", "Bi", "Bi"], "cell": [[5.745, 0.0, 0.0], [0.0, 5.745, 0.0], [0.0, 0.0, 8.016542]], "positions": [[1.292625, 1.579875, -0.200408], [4.165125, 1.292625, 0.200408], [1.579875, 4.452375, -0.200408], [4.452375, 4.165125, 0.200408], [0.287258, 0.0, 2.004136], [2.585242, 2.8725, 2.004136], [1.292625, 1.579875, 4.208679], [4.165125, 1.292625, 3.807863], [1.579875, 4.452375, 4.208679], [4.452375, 4.165125, 3.807863], [-0.287258, 0.0, 6.012407], [3.159758, 2.8725, 6.012407], [0.0, 0.0, 0.0], [2.8725, 2.8725, 0.0], [0.0, 0.0, 4.008271], [2.8725, 2.8725, 4.008271], [2.8725, 0.0, 2.004136], [0.0, 2.8725, 2.004136], [2.8725, 0.0, 6.012407], [0.0, 2.8725, 6.012407]]}, "structure_after_relaxing_A": {"symbols": ["O", "O", "O", "O", "O", "O", "O", "O", "O", "O", "O", "O", "Sc", "Sc", "Sc", "Sc", "Bi", "Bi", "Bi", "Bi"], "cell": [[5.745, 0.0, 0.0], [0.0, 5.745, 0.0], [0.0, 0.0, 7.985323]], "positions": [[1.076198, 1.771484, 7.5402], [3.948698, 1.101016, 0.445123], [1.796302, 4.643984, 7.5402], [4.668802, 3.973516, 0.445123], [0.667574, 0.183002, 1.996331], [2.204926, 3.055502, 1.996331], [1.076198, 1.771484, 4.437784], [3.948698, 1.101016, 3.547539], [1.796302, 4.643984, 4.437784], [4.668802, 3.973516, 3.547539], [5.077426, -0.183002, 5.988992], [3.540074, 2.689498, 5.988992], [0.0, -0.0, 0.0], [2.8725, 2.8725, 0.0], [-0.0, -0.0, 3.992662], [2.8725, 2.8725, 3.992662], [2.91163, -0.198269, 1.996331], [-0.03913, 2.674231, 1.996331], [2.83337, 0.198269, 5.988992], [0.03913, 3.070769, 5.988992]]}}, {"material": "SrZr₀.₂₅Sn₀.₇₅O₃", "is_an_ordered_model_of_an_alloy": true, "strains_along_the_cell_vectors_in_the_plane_percent": [0.0, 0.0], "principal_strains_in_the_plane_percent": [0.0, 0.0], "strain_along_the_growth_percent": -0.04, "mean_bonds_A": {"Zr–O": 2.084, "Sn–O": 2.062}, "mean_B_O_B_angles_degrees": {"in the plane": 158.5, "across the plane": 158.2}, "electronic_permittivity_r2scan": 3.98, "share_of_exact_exchange": 0.251, "orbitals_of_the_edges_r2scan": {"valence": {"O 2p": 0.992, "Sr 4p": 0.005}, "conduction": {"O 2s": 0.23, "O 2p": 0.204, "Zr 5s": 0.027, "Zr 4d": 0.008, "Sn 5s": 0.404, "Sr 4s": 0.008, "Sr 5s": 0.114}}, "gap_eV": {"r²SCAN": 3.616, "HSE06": 4.573, "dielectric-dependent hybrid": 5.323, "that hybrid with spin–orbit coupling": 5.327}, "structure_before_relaxing_A": {"symbols": ["O", "O", "O", "O", "O", "O", "O", "O", "O", "O", "O", "O", "Zr", "Sn", "Sn", "Sn", "Sr", "Sr", "Sr", "Sr"], "cell": [[5.745, 0.0, 0.0], [0.0, 5.745, 0.0], [0.0, 0.0, 8.125]], "positions": [[1.292625, 1.579875, -0.203116], [4.165125, 1.292625, 0.203116], [1.579875, 4.452375, -0.203116], [4.452375, 4.165125, 0.203116], [0.287262, 0.0, 2.03125], [2.585238, 2.8725, 2.03125], [1.292625, 1.579875, 4.265616], [4.165125, 1.292625, 3.859384], [1.579875, 4.452375, 4.265616], [4.452375, 4.165125, 3.859384], [-0.287262, 0.0, 6.09375], [3.159762, 2.8725, 6.09375], [0.0, 0.0, 0.0], [2.8725, 2.8725, 0.0], [0.0, 0.0, 4.0625], [2.8725, 2.8725, 4.0625], [2.8725, 0.0, 2.03125], [0.0, 2.8725, 2.03125], [2.8725, 0.0, 6.09375], [0.0, 2.8725, 6.09375]]}, "structure_after_relaxing_A": {"symbols": ["O", "O", "O", "O", "O", "O", "O", "O", "O", "O", "O", "O", "Zr", "Sn", "Sn", "Sn", "Sr", "Sr", "Sr", "Sr"], "cell": [[5.745, 0.0, 0.0], [0.0, 5.745, 0.0], [-0.003611, 0.019608, 8.12188]], "positions": [[1.25627, 1.65507, 7.849426], [4.105806, 1.256892, 0.273955], [1.635583, 4.507716, 7.847925], [4.485119, 4.109538, 0.272453], [0.366593, 0.072883, 2.052576], [2.472067, 2.963267, 2.04006], [1.257751, 1.624274, 4.354909], [4.126722, 1.269931, 3.760292], [1.614666, 4.494677, 4.361588], [4.483638, 4.140334, 3.766971], [5.374796, -0.053274, 6.069303], [3.269322, 2.801341, 6.081819], [-0.0, 0.0, -0.0], [2.8725, 2.8725, -0.0], [-0.001806, 0.009804, 4.06094], [2.870694, 2.882304, 4.06094], [2.896154, -0.147435, 2.045752], [-0.038123, 2.734685, 2.048978], [2.845235, 0.167043, 6.076128], [0.034511, 3.029924, 6.072902]]}}], "superlattice": {"thicknesses_A": {"BiScO₃": 22.0, "SrZr₀.₂₅Sn₀.₇₅O₃": 26.4}, "atoms_held": [1, 3, 6, 8, 11, 14, 17, 20, 23, 26, 29, 31, 34, 36, 39, 42, 45, 48, 51, 53, 56, 59, 63, 66, 70, 73, 76, 79, 82, 85, 89, 92, 95, 98, 102, 105, 108, 111, 115, 118], "structure_before_relaxing_A": {"symbols": ["O", "O", "O", "O", "O", "O", "O", "O", "O", "O", "O", "O", "O", "O", "O", "O", "O", "O", "O", "O", "O", "O", "O", "O", "O", "O", "O", "O", "O", "O", "O", "O", "O", "Sc", "Sc", "Sc", "Sc", "Sc", "Sc", "Sc", "Sc", "Sc", "Sc", "Sc", "Bi", "Bi", "Bi", "Bi", "Bi", "Bi", "Bi", "Bi", "Bi", "Bi", "Bi", "O", "O", "O", "O", "O", "O", "O", "O", "O", "O", "O", "O", "O", "O", "O", "O", "O", "O", "O", "O", "O", "O", "O", "O", "O", "O", "O", "O", "O", "O", "O", "O", "O", "O", "O", "O", "O", "O", "O", "Zr", "Zr", "Zr", "Sn", "Sn", "Sn", "Sn", "Sn", "Sn", "Sn", "Sn", "Sn", "Sn", "Sr", "Sr", "Sr", "Sr", "Sr", "Sr", "Sr", "Sr", "Sr", "Sr", "Sr", "Sr", "Sr"], "cell": [[5.745, 0.0, 0.0], [0.0, 5.745, 0.0], [-0.011736, 0.063726, 48.355748]], "positions": [[1.064462, 1.83521, 47.910625], [1.076198, 1.771484, 7.5402], [1.076198, 1.771484, 15.525523], [3.948698, 1.101016, 8.430446], [3.948698, 1.101016, 16.415769], [1.784566, 4.70771, 47.910625], [1.796302, 4.643984, 7.5402], [1.796302, 4.643984, 15.525523], [4.668802, 3.973516, 8.430446], [4.668802, 3.973516, 16.415769], [0.667574, 0.183002, 1.996331], [0.667574, 0.183002, 9.981654], [0.667574, 0.183002, 17.966977], [2.204926, 3.055502, 1.996331], [2.204926, 3.055502, 9.981654], [2.204926, 3.055502, 17.966977], [1.076198, 1.771484, 4.437784], [1.076198, 1.771484, 12.423107], [1.076198, 1.771484, 20.40843], [3.948698, 1.101016, 3.547539], [3.948698, 1.101016, 11.532862], [3.948698, 1.101016, 19.518185], [1.796302, 4.643984, 4.437784], [1.796302, 4.643984, 12.423107], [1.796302, 4.643984, 20.40843], [4.668802, 3.973516, 3.547539], [4.668802, 3.973516, 11.532862], [4.668802, 3.973516, 19.518185], [5.077426, 5.561998, 5.988992], [5.077426, 5.561998, 13.974315], [3.540074, 2.689498, 5.988992], [3.540074, 2.689498, 13.974315], [3.540074, 2.689498, 21.959638], [0.0, 0.0, -0.0], [0.0, 5.745, 7.985323], [0.0, 5.745, 15.970646], [2.8725, 2.8725, 7.985323], [2.8725, 2.8725, 15.970646], [0.0, 5.745, 3.992662], [0.0, 5.745, 11.977985], [0.0, 5.745, 19.963308], [2.8725, 2.8725, 3.992662], [2.8725, 2.8725, 11.977985], [2.8725, 2.8725, 19.963308], [2.91163, 5.546731, 1.996331], [2.91163, 5.546731, 9.981654], [2.91163, 5.546731, 17.966977], [5.70587, 2.674231, 1.996331], [5.70587, 2.674231, 9.981654], [5.70587, 2.674231, 17.966977], [2.83337, 0.198269, 5.988992], [2.83337, 0.198269, 13.974315], [0.03913, 3.070769, 5.988992], [0.03913, 3.070769, 13.974315], [0.03913, 3.070769, 21.959638], [1.258978, 1.640364, 23.717654], [1.255367, 1.659972, 31.839534], [1.251756, 1.67958, 39.961414], [4.104903, 1.261794, 24.264063], [4.101292, 1.281402, 32.385943], [4.097681, 1.30101, 40.507823], [4.105806, 1.256892, 0.273955], [1.638291, 4.49301, 23.716153], [1.63468, 4.512618, 31.838033], [1.631069, 4.532226, 39.959913], [4.484216, 4.11444, 24.262561], [4.480605, 4.134048, 32.384441], [4.476994, 4.153656, 40.506321], [4.485119, 4.109538, 0.272453], [0.36569, 0.077785, 26.042684], [0.362079, 0.097393, 34.164564], [0.358468, 0.117001, 42.286444], [2.471164, 2.968169, 26.030168], [2.467553, 2.987777, 34.152048], [2.463942, 3.007385, 42.273928], [1.256848, 1.629176, 28.345017], [1.253237, 1.648784, 36.466897], [1.249626, 1.668392, 44.588777], [4.125819, 1.274833, 27.7504], [4.122208, 1.294441, 35.87228], [4.118597, 1.314049, 43.99416], [1.613763, 4.499579, 28.351696], [1.610152, 4.519187, 36.473576], [1.606541, 4.538795, 44.595456], [4.482735, 4.145236, 27.757079], [4.479124, 4.164844, 35.878959], [4.475513, 4.184452, 44.000839], [5.377504, 5.67702, 21.937531], [5.373893, 5.696628, 30.059411], [5.370282, 5.716236, 38.181291], [5.366671, 5.735844, 46.303171], [3.268419, 2.806243, 30.071927], [3.264808, 2.825851, 38.193807], [3.261197, 2.845459, 46.315687], [-0.000903, 5.749902, 23.990108], [-0.004514, 5.76951, 32.111988], [-0.008125, 5.789118, 40.233868], [2.871597, 2.877402, 23.990108], [2.867986, 2.89701, 32.111988], [2.864375, 2.916618, 40.233868], [2.8725, 2.8725, 0.0], [-0.002709, 5.759706, 28.051048], [-0.00632, 5.779314, 36.172928], [-0.009931, 5.798922, 44.294808], [2.869791, 2.887206, 28.051048], [2.86618, 2.906814, 36.172928], [2.862569, 2.926422, 44.294808], [2.895251, 5.602467, 26.03586], [2.89164, 5.622075, 34.15774], [2.888029, 5.641683, 42.27962], [5.705974, 2.739587, 26.039086], [5.702363, 2.759195, 34.160966], [5.698752, 2.778803, 42.282846], [2.847943, 0.152337, 21.944356], [2.844332, 0.171945, 30.066236], [2.840721, 0.191553, 38.188116], [2.83711, 0.211161, 46.309996], [0.033608, 3.034826, 30.06301], [0.029997, 3.054434, 38.18489], [0.026386, 3.074042, 46.30677]]}, "structure_after_relaxing_A": {"symbols": ["O", "O", "O", "O", "O", "O", "O", "O", "O", "O", "O", "O", "O", "O", "O", "O", "O", "O", "O", "O", "O", "O", "O", "O", "O", "O", "O", "O", "O", "O", "O", "O", "O", "Sc", "Sc", "Sc", "Sc", "Sc", "Sc", "Sc", "Sc", "Sc", "Sc", "Sc", "Bi", "Bi", "Bi", "Bi", "Bi", "Bi", "Bi", "Bi", "Bi", "Bi", "Bi", "O", "O", "O", "O", "O", "O", "O", "O", "O", "O", "O", "O", "O", "O", "O", "O", "O", "O", "O", "O", "O", "O", "O", "O", "O", "O", "O", "O", "O", "O", "O", "O", "O", "O", "O", "O", "O", "O", "O", "Zr", "Zr", "Zr", "Sn", "Sn", "Sn", "Sn", "Sn", "Sn", "Sn", "Sn", "Sn", "Sn", "Sr", "Sr", "Sr", "Sr", "Sr", "Sr", "Sr", "Sr", "Sr", "Sr", "Sr", "Sr", "Sr"], "cell": [[5.745, 0.0, 0.0], [0.0, 5.745, 0.0], [-0.011736, 0.063726, 48.355748]], "positions": [[1.144154, 1.798629, 48.058021], [1.076198, 1.771484, 7.5402], [1.056399, 1.782088, 15.534354], [3.948698, 1.101016, 8.430446], [3.927675, 1.090523, 16.413605], [1.734828, 4.651114, 48.065246], [1.796302, 4.643984, 7.5402], [1.784081, 4.644505, 15.517794], [4.668802, 3.973516, 8.430446], [4.659108, 3.985169, 16.436074], [0.632681, 0.211037, 2.0149], [0.667574, 0.183002, 9.981654], [0.662815, 0.236531, 17.94073], [2.25511, 3.036518, 1.99762], [2.204926, 3.055502, 9.981654], [2.21995, 3.009788, 17.945534], [1.079052, 1.775849, 4.420249], [1.076198, 1.771484, 12.423107], [1.06728, 1.76109, 20.326936], [3.973587, 1.113131, 3.516423], [3.948698, 1.101016, 11.532862], [3.920499, 1.063244, 19.534179], [1.813997, 4.649706, 4.413714], [1.796302, 4.643984, 12.423107], [1.64523, 4.532489, 20.350609], [4.677503, 3.960537, 3.557079], [4.668802, 3.973516, 11.532862], [4.710018, 3.888318, 19.70427], [5.072815, 5.566911, 5.99128], [5.077426, 5.561998, 13.974315], [3.545869, 2.683596, 5.990638], [3.540074, 2.689498, 13.974315], [3.428507, 2.780018, 21.977276], [0.055944, -0.006585, -0.045241], [0.0, 5.745, 7.985323], [-0.011402, 5.73366, 15.955526], [2.8725, 2.8725, 7.985323], [2.883896, 2.888866, 15.969184], [-0.015204, 5.73024, 3.991341], [0.0, 5.745, 11.977985], [0.019906, 5.767937, 19.959062], [2.904244, 2.8739, 3.998738], [2.8725, 2.8725, 11.977985], [2.811788, 2.874931, 19.971058], [2.874139, 5.554391, 1.962073], [2.91163, 5.546731, 9.981654], [2.903841, 5.589085, 17.962315], [5.705405, 2.613891, 1.964067], [5.70587, 2.674231, 9.981654], [5.759292, 2.632836, 17.98454], [2.828174, 0.19327, 5.986806], [2.83337, 0.198269, 13.974315], [0.045804, 3.06104, 5.970639], [0.03913, 3.070769, 13.974315], [-0.031171, 3.224021, 21.756717], [1.297628, 1.62507, 23.665814], [1.255367, 1.659972, 31.839534], [1.250176, 1.681595, 39.966318], [4.126807, 1.279728, 24.320219], [4.101292, 1.281402, 32.385943], [4.096996, 1.304089, 40.509061], [3.981181, 1.177554, 0.411309], [1.646028, 4.495668, 23.716445], [1.63468, 4.512618, 31.838033], [1.630447, 4.535517, 39.964052], [4.462989, 4.158436, 24.359223], [4.480605, 4.134048, 32.384441], [4.475501, 4.156613, 40.506943], [4.565363, 3.998397, 0.388817], [0.393487, 0.096238, 26.055801], [0.362079, 0.097393, 34.164564], [0.351746, 0.119555, 42.296493], [2.454325, 2.959936, 26.040812], [2.467553, 2.987777, 34.152048], [2.461853, 3.011423, 42.272726], [1.267822, 1.624954, 28.368928], [1.253237, 1.648784, 36.466897], [1.251855, 1.677798, 44.591059], [4.138137, 1.285071, 27.760108], [4.122208, 1.294441, 35.87228], [4.116585, 1.325106, 43.993341], [1.612945, 4.496473, 28.361854], [1.610152, 4.519187, 36.473576], [1.610481, 4.542909, 44.596702], [4.480834, 4.155578, 27.7629], [4.479124, 4.164844, 35.878959], [4.469935, 4.190583, 44.000605], [5.289671, 5.541382, 21.967337], [5.373521, 5.69632, 30.064432], [5.370282, 5.716236, 38.181291], [5.346388, 5.71847, 46.314951], [3.273985, 2.809917, 30.076534], [3.264808, 2.825851, 38.193807], [3.281943, 2.827713, 46.332077], [-0.00418, 5.770726, 24.015451], [-0.004514, 5.76951, 32.111988], [-0.009595, 5.79114, 40.236873], [2.889797, 2.888279, 24.006239], [2.867986, 2.89701, 32.111988], [2.863618, 2.919035, 40.232677], [2.832487, 2.876079, -0.016322], [0.004713, 5.764385, 28.059163], [-0.00632, 5.779314, 36.172928], [-0.014966, 5.80846, 44.312186], [2.871211, 2.887747, 28.057371], [2.86618, 2.906814, 36.172928], [2.86239, 2.933632, 44.291215], [2.907945, 5.601396, 26.056833], [2.89164, 5.622075, 34.15774], [2.884233, 5.646678, 42.277147], [5.705718, 2.751123, 26.050951], [5.702363, 2.759195, 34.160966], [5.69748, 2.782756, 42.280772], [2.821797, 0.205581, 21.996119], [2.847637, 0.172268, 30.070145], [2.840721, 0.191553, 38.188116], [2.843489, 0.235306, 46.281746], [0.034234, 3.036389, 30.066503], [0.029997, 3.054434, 38.18489], [0.023441, 3.114116, 46.28287]]}}, "run_times": ["r²SCAN relaxation of a strained layer in the DFT code, 4 runs (20 atoms): 52 to 72 s each on 16 vCPUs (AMD EPYC, Intel Xeon).", "r²SCAN bands and permittivity of a strained layer in the DFT code, 2 runs (20 atoms): 80 to 264 s each on 16 vCPUs (Intel Xeon).", "r²SCAN, HSE06, dielectric-dependent hybrid and spin–orbit levels of a strained layer in the DFT code, 2 runs (20 atoms): 160 to 185 s each on 16 vCPUs (AMD EPYC, Intel Xeon).", "r²SCAN relaxation of the superlattice (120 atoms): 324 s on 16 vCPUs (Intel Xeon)."]}